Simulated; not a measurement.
{"formula": "Cs3Sc3NpSe8", "space_group": "R-3m", "property": "orbital make-up of the electronic states", "method": {"name": "r²SCAN+rVV10, with Löwdin's projections of the states", "program": "our DFT code", "known_error": "In our tests on 61 crystals, our DFT code and VASP agreed within 0.05 eV on a centre and 1 point on a share nine times in ten, but another choice of orbitals often changes a share by 10 to 60% of itself, and typically moves a centre by 0.1 eV, or by 0.3 for an early metal's d and 0.7 for a metal's p."}, "notes": ["Our DFT code projects the states on free atoms' orbitals, made orthogonal by Löwdin's method, and our own script averages over energy, so counts and shares are approximate.", "The remaining notes are on the crystal's structure and ground state.", "A partly filled 5f shell has several states in r²SCAN, and a calculation can end in one that is up to 0.1 eV per atom above the lowest, with another gap and another ranking of the magnetic orders.", "The ground state's moments on neptunium are the spins alone, without the orbital moments that spin–orbit coupling brings. The real moments on neptunium, and their order, may be quite different, or they may vanish.", "r²SCAN puts the filled 5f levels of neptunium too high and the empty ones too low, so the real gap may be much wider than r²SCAN's.", "With spin–orbit coupling a gap in r²SCAN+rVV10 is usually too narrow, so it needn't be nearer the real one than the gap without.", "r²SCAN+rVV10 can choose the wrong magnetic order, or give one to a crystal that really has none."], "caution": "The crystal's structure or ground state is in some doubt; see the notes after the results.", "values": {"filled_shells": null, "shares_of_the_band_edges_percent": null}, "structure": {"cell": {"a": 7.997, "c": 25.132}, "sites": [["Cs", "9d", 0.5, 0, 0.5], ["Sc", "9e", 0.5, 0, 0], ["Np", "3a", 0, 0, 0], ["Se", "6c", 0, 0, 0.2747], ["Se", "18h", 0.1613, 0.8387, 0.6063]], "relaxed_in": "r²SCAN+rVV10", "starting_structure": "a calculated one from the Alexandria database"}, "ground_state": {"method": "r²SCAN+rVV10", "program": "our DFT code", "energy_above_hull_meV_per_atom": 2, "magnetic_order": "antiferromagnetic", "kind_of_order_is_decided_in_this_method": false}, "notes_on_the_results": {"notes": ["A run for this analysis departs from the ground state's: the gap between the same k-points is 0.94 eV in place of 1.40. So one of the two isn't converged, or they are in different states. For that reason its figures, which follow, don't count as the crystal's values. Filled states per atom, of the shells that this analysis covers, with their centre, and in brackets their mean energies around the 10% and the 90% mark: Cs 5p, 6.0 electrons at −8.72 eV (−9.30 to −8.40); Sc 3d, 1.6 electrons at −2.20 eV (−7.80 to −1.27); Np 6d, 2.4 electrons at −3.92 eV (−12.21 to −1.58); Np 5f, 3.9 electrons at −0.86 eV (−1.92 to −0.27); Se 4p, 4.8 electrons at −2.00 eV (−3.26 to −0.85). Energies are from the valence-band top, and states are counted down to −12 eV, or −17 for Cs 5p, Sc 3d, Np 6d and Se 4p. A shell may have gaps between its marks, and a little weight in a distant band can pull either one far out. The d shells of Sc and Np are wide enough to take in part of their neighbours' states, so their counts can be too high. The highest energy at which Cs 5p holds most of the states is −8.31 eV, and the next band begins 4.35 eV above that. In reality the 5f states of Np are much changed by spin–orbit coupling and by correlation, which are left out, so their figures are only a rough guide.", "A run for this analysis departs from the ground state's: the gap between the same k-points is 0.94 eV in place of 1.40. So one of the two isn't converged, or they are in different states. For that reason its figures, which follow, don't count as the crystal's values. States within 0.3 eV of the valence-band top: 49% Se 4p, 44% Np 5f, 5% Sc 3d and 1% Np 6d. The highest filled state itself is 63% Se 4p, 35% Np 5f and 1% Sc 3d. The d shell of Sc is wide enough to take in part of its neighbours' states, so its share can be too high. States within 0.3 eV of the conduction-band bottom: 80% Np 5f, 12% Se 4p, 5% Sc 3d and 3% in other orbitals. The lowest empty state itself is 82% Np 5f, 10% Sc 3d and 5% Se 4p. The analysis covers only Sc 3d, Np 6d, Np 5f and Se 4p, so any other shell, such as the s of Cs, Sc and Np, counts among the other orbitals, however large its part. In reality the 5f states of Np are much changed by spin–orbit coupling and by correlation, which are left out, so their figures are only a rough guide.", "The remaining notes are on the crystal's structure and ground state.", "The magnetic order is undecided, since the states that were compared may fill their orbitals differently.", "The ground state's band edges weren't searched for again with spin–orbit coupling, so its gap with that may be too wide."]}, "run_times": {"this_property": ["Our DFT code, r²SCAN+rVV10 single point with density of states, 2 runs (30 atoms, 320-point k-mesh for the density of states, spin-polarised): 3.9 min (48 k-points) and 4.6 min (75 k-points) on 16 vCPUs (AMD EPYC)."]}}